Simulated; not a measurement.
{"formula": "Sb2OSe2", "space_group": "C2/m", "property": "band gap", "method": {"name": "HSE06, without phonons or spin–orbit coupling, but for the values that name the coupling", "program": "dft", "known_error": "In our tests on 150 semiconductors to which it gave 1 to 4 eV, HSE06 missed the measured gap by 0.3 eV on average, and was up to about 1 eV too narrow in ionic ones."}, "notes": ["HSE06's band edges were sought on its k-mesh, at points where the ground state's bands lie at or near their edges, and where its own levels pointed to a narrower gap. So a place that symmetry doesn't fix is usually taken from those bands, and is only rough.", "The change that spin–orbit coupling makes to the gap is from HSE06 made self-consistent with it.", "In our tests on 16 gaps under 4 eV, HSE06 with the coupling was 0.2 eV narrower than measured on average, and it can be 1 eV narrower in an ionic crystal.", "Coordinates of k are in the reciprocal axes of the conventional cell."], "values": {"band_gap_eV": 1.42, "gap_type": "indirect", "valence_top_at": "near k = (0.87, 0.27, −0.47)", "conduction_bottom_at": "zone-boundary point k = (1, 0, −0.5)", "least_direct_gap_eV": 1.53, "least_direct_gap_at": "zone-boundary point k = (1, 0, −0.5)", "band_gap_with_spin_orbit_eV": 1.36, "least_direct_gap_with_spin_orbit_eV": 1.46}, "structure": {"cell": {"a": 11.375, "b": 4.106, "c": 10.528, "beta": 103.53}, "sites": [["Sb", "4i", 0.1144, 0, 0.3786], ["Sb", "4i", 0.2009, 0, 0.8713], ["O", "4i", 0.2587, 0, 0.0677], ["Se", "4i", 0.3462, 0, 0.413], ["Se", "4i", 0.413, 0, 0.8119]], "relaxed_in": "r²SCAN+rVV10", "starting_structure": "a calculated one, made by putting other elements into a structure from the Materials Project or the Crystallography Open Database and relaxing it with the learned potential PET-OMat"}, "ground_state": {"method": "r²SCAN+rVV10", "program": "dft", "energy_above_hull_meV_per_atom": 6, "band_gap_eV": 1.08, "band_gap_with_spin_orbit_eV": 1.04, "magnetic_order": "none"}, "run_times": {"this_property": ["HSE06 single point with band energies, 2 runs (10 atoms): 16 s (25 k-points, bands at 2 k-points) and 42 s (80 k-points, bands at 6 k-points) on 16 vCPUs (AMD EPYC).", "HSE06+SOC single point with band energies (10 atoms, 25 k-points, bands at 2 k-points): 2.3 min on 16 vCPUs (AMD EPYC).", "Together these used 52 vCPU-minutes."]}}